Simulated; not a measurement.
{"property": "capture of carriers at a defect's level", "host": "crystalline InGaZnO₄, with Ga and Zn ordered in rows", "formula": "InGaZnO4", "space_group": "P2/m", "defect": "N on a site of O next to a vacancy of In", "symbol": "N_O–v_In", "level": "(+1/0)", "method": "Every value is calculated by DFT, and not measured, in our plane-wave PAW DFT code. Each is under its method's name: the screened hybrid HSE06; DD-r²SCAN, which is r²SCAN with a share of 1/ε∞ = 0.247 of unscreened exact exchange; the middle-range hybrid HISS; or plain r²SCAN, whose gap is too narrow. The cell has 168 sites, on r²SCAN's lattice, with one mean-value k-point and smooth cutoffs centred on 510 eV (HSE06 and HISS) and 540 eV (DD-r²SCAN and r²SCAN). Each charge's start came from a search of many sites, shapes and spins in r²SCAN and HSE06, on an earlier build. HSE06 relaxed those starts. To find two states that a downhill path joins, one charge's structure is then given the other charge and relaxed. Each method relaxed both states at those spins, and followed each along the line through the minima, with closed shells kept unpolarised. Lower electronic states were searched for at both minima's structures, and not at the other points. The points take a looser SCF tolerance than the default, which moved a test's energy by under 0.2 meV. Where the carrier leaves its orbital on the defect, the difference of the two curves is extended as a straight line. Levels have Kumagai and Oba's correction (Phys. Rev. B 89, 195205), and count from that method's own band edges. The ions beyond the cell are added, as a second vibration that a point charge displaces, to the relaxation energies, Huang–Rhys factors, light, barriers and cross-sections. Cross-sections follow Alkauskas, Yan and Van de Walle (Phys. Rev. B 90, 075202), on each method's anharmonic curves. All take HSE06's electron–phonon coupling with the bands within 26 meV of the edge, uncorrected for the cell's charge, and a point charge's Sommerfeld factor at HSE06's harmonic mean mass. That analysis is by our own code. There is no spin–orbit coupling, dispersion term, vibrational entropy or narrowing of the gap by vibrations.", "lab_check": {"result": "This kind missed most of the marks that were set before it was compared with measurements. Only its levels passed. The figures are HSE06's, mostly for Si, Ge and GaN, and no gate oxide or silicon nitride was checked.", "levels": "Passed in HSE06 and DD-r²SCAN, and missed in the other two. 55 of 57 were found, and missed by 0.13 eV on average (10% of the gap), and by up to 0.67. DD-r²SCAN's missed by 0.13, HISS's by 0.18 and r²SCAN's by 0.28. Differences within a host missed by 0.14 eV, which is 90% of their mean size, though those over 0.2 eV had the right sign in 93% of pairs. The only three in oxides (Ga₂O₃ and ZnO) were all about 0.4 eV too shallow (34 to 71% of their depth). HSE06's gaps of GaN and AlN are 8% too narrow, and the other hybrids' 5 to 16% too wide. Oxides' gaps may be further off.", "relaxation_energies": "Missed. 20 were too large by 0.17 eV on average (53% of the measured mean), as an offset and not a factor, and the other hybrids' were larger still. In GaN about 0.07 eV of that comes from how the measured ones are defined. Changes within a host were good to 28%, and those over 0.1 eV had the right sign in 96% of pairs. Ten phonon energies were 37% too low, largely as they leave out the ions beyond the cell.", "light": "Missed. All 16 energies were too low, by 0.45 eV on average (17%; DD-r²SCAN's missed by 12% and HISS's by 11%) and by up to 1.3 in ZnO, though changes over 0.2 eV within a host all had the right sign. Ten widths in GaN were within 11% on average, but their order was unreliable.", "cross_sections": "Missed badly. 30 of 44 got a value. The 16 that release under three times their relaxation energy were off by a median factor of 10, and by up to 10⁵. The other 14 were off by a median factor of about 6,000, and by up to 10¹⁰ or more, nearly all too low, as were all 7 at attractive centres.", "barriers": "Missed. The cross-sections' own had a value for only 11, which missed by 0.02 eV on average, or as much as their size. Of the 16 classical barriers on the curves, 8 were under 0.1 eV, and the rest were 0.12 to 2.3 eV. So a high barrier or a small cross-section here doesn't show that the real capture is slow."}, "known_error": "A random sample, of 69 levels of 25 defects, was repeated in HSE06 in a cell about twice as large, at one k-point. In gaps over 2 eV the levels moved by 0.3% of the gap on average, the relaxation energies by 1.5% of their mean and the barriers by 5% of theirs. In narrower gaps those were 1.3%, 7% and 27%, the last mostly in a few cases. Cross-sections typically moved under twofold, but at worst by over 10⁵ (in Ge). By the later, fuller set of those repeats, about one in nine distances between the minima, and one in seven Huang–Rhys factors, moved by 10% or more. Searching 26 crossings in all coordinates changed their barriers by about 20% of their mean, and lowered 5 by over 0.1 eV. In a small cell, VASP's HSE06 repeated 172 sums of the two relaxation energies to 0.3% of their mean in the wider gaps, and to 0.5% in the narrower. In one more it ended in another electronic state, and was 55% higher. A barrier that rests on an extended curve is rough. Searching 61 defects again, with three times the random moves, found a lower state at 7 of their 183 stable charges (4%).", "definitions": "Q is the mass-weighted distance along the straight line from the higher charge's minimum (x = 0) to the lower's (x = 1). A charge's relaxation energy is its energy at the other's structure above its own minimum. Its phonon energy is from the cell's curvature along Q about that minimum, and its Huang–Rhys factor counts the phonons in its relaxation. A barrier on the curves is the least classical energy at which the two states meet, with the carrier at its band's edge. Tunnelling or a crossing off the line can make a real activation energy far lower, and a repulsive centre's field adds to it. Marcus's is (released − λ)²/4λ, for the mean relaxation energy λ, where the two are within twofold. A capture is inverted if it releases more than the final charge's relaxation energy. Light's energies are vertical ones, between the level and that band's edge. They're given where they lie in the gap and both charges keep the carrier on the defect, and don't show that it glows. A width is at half height, for a Gaussian. It takes one vibration along the line for all those in the cell, and so is narrower than they would give wherever soft and stiff ones both take part. A cross-section is for direct capture by many phonons alone, into one final structure, and is the coefficient over √(3kT/m), with the density-of-states mass. It leaves out capture through excited or hydrogen-like states, other vibrations, Auger capture and light, so a real one can be far larger. The carrier is taken to be in its band, though many oxides trap holes by themselves. A host's atom between the sites, with an empty site beside it, has sometimes just swung aside by about 1 Å, with its bonds whole. A small v is a vacancy.", "notes_with_values_in_HSE06_unless_they_name_another_method": ["Some of these results are doubtful; see the notes after them."], "band_gap_eV": {"HSE06": 3.02, "DD-r²SCAN": 4.08, "HISS": 4.04, "r²SCAN": 1.79}, "level_above_valence_band_eV": {"HSE06": 1.86, "DD-r²SCAN": 2.3, "HISS": 2.42, "r²SCAN": 0.81}, "distance_between_the_minima_u½Å": {"HSE06": 5.46, "DD-r²SCAN": 5.81, "HISS": 5.88, "r²SCAN": 4.97}, "longest_move_of_an_atom_Å": {"HSE06": 0.74, "DD-r²SCAN": 0.8, "HISS": 0.81, "r²SCAN": 0.68}, "part_of_each_relaxation_energy_from_ions_beyond_the_cell_eV": 0.26, "states": [{"charge": 1, "net_spin_μB": 1, "structure_in_HSE06": "One O lies 0.98 Å from a 6-fold site of In, with 1 N at 1.13 Å, 6 O at 2.64 to 3.32 Å, 3 In at 2.93 to 3.31 Å, 1 Ga at 3.02 Å and 1 Zn at 3.32 Å. One N lies 0.98 Å from a 4-fold site of O, with 1 O at 1.13 Å. A 4-fold site of O is empty, 1.40 Å from the O and 2.47 Å from the N. Those two atoms are 1.13 Å apart. Only an atom's twelve nearest neighbours are counted, and others may be as near as the last.", "relaxation_is_a_rough_one_from_an_extended_curve_in": "r²SCAN", "relaxation_energy_eV": {"HSE06": 1.48, "DD-r²SCAN": 1.62, "HISS": 1.77, "r²SCAN": 1.0}, "phonon_energy_meV": {"HSE06": 17, "DD-r²SCAN": 17, "HISS": 17, "r²SCAN": 17}, "Huang_Rhys_factor": {"HSE06": 75.0, "DD-r²SCAN": 85.0, "HISS": 93.0, "r²SCAN": 48.0}}, {"charge": 0, "net_spin_μB": 2, "structure_in_HSE06": "One O lies between the sites, with 1 N at 1.21 Å, 6 O at 2.65 to 3.27 Å, 1 Zn at 2.80 Å, 3 In at 2.92 to 3.26 Å and 1 Ga at 3.21 Å. One N lies on a 4-fold site of O, with 1 O at 1.21 Å, 1 Zn at 2.14 Å and 2 In at 2.36 to 2.45 Å. A 6-fold site of In is empty, 1.02 Å from the O and 1.96 Å from the N. A 4-fold site of O is empty, 1.93 Å from the O and 3.00 Å from the N. The two empty sites are 2.21 Å apart. Those two atoms are 1.21 Å apart. Only an atom's twelve nearest neighbours are counted, and others may be as near as the last.", "relaxation_is_a_rough_one_from_an_extended_curve_in": "HSE06", "relaxation_energy_eV": {"HSE06": 1.89, "DD-r²SCAN": 1.99, "HISS": 2.05, "r²SCAN": 1.49}, "phonon_energy_meV": {"HSE06": 27, "DD-r²SCAN": 26, "HISS": 26, "r²SCAN": 27}, "Huang_Rhys_factor": {"HSE06": 64.0, "DD-r²SCAN": 70.0, "HISS": 72.0, "r²SCAN": 49.0}}], "electron_capture": {"reaction": "N_O–v_In(+1) + e⁻ → N_O–v_In(0)", "centre": "attractive", "energy_released_eV": {"HSE06": 1.16, "DD-r²SCAN": 1.78, "HISS": 1.62, "r²SCAN": 0.98}, "barrier_rests_on_an_extended_curve_in": "r²SCAN", "barrier_on_the_curves_eV": {"HSE06": 0.08, "DD-r²SCAN": 0.01, "HISS": 0.03, "r²SCAN": 0.06}, "Marcus's_barrier_eV": {"HSE06": 0.04, "DD-r²SCAN": 0.0, "HISS": 0.01, "r²SCAN": 0.01}, "absorbed_light_that_frees_the_carrier_eV": {"HSE06": 2.64, "DD-r²SCAN": 3.4, "HISS": 3.4}, "doubts_on_the_cross_section": "An attractive centre often captures much faster through its hydrogen-like states.", "direct_multiphonon_cross_section_at_300_K_cm²": {"HSE06": 2.9e-16, "DD-r²SCAN": 7.2e-15, "HISS": 3e-15, "r²SCAN": 4.6e-16}, "its_range_among_the_hybrids_in_decades": 1.4, "in_HSE06": {"coupling_eV_per_u½Å": 0.0065, "coupling_taken_at": "N_O–v_In(0)", "Sommerfeld_factor_at_300_K": 6.9, "coefficient_at_300_K_cm³_per_s": 6.9e-09, "cross_section_cm²": {"150 K": 1.1e-16, "450 K": 3.8e-16}, "its_activation_energy_near_300_K_eV": 0.02}}, "hole_capture": {"reaction": "N_O–v_In(0) + h⁺ → N_O–v_In(+1)", "centre": "neutral", "energy_released_eV": {"HSE06": 1.86, "DD-r²SCAN": 2.3, "HISS": 2.42, "r²SCAN": 0.81}, "barrier_rests_on_an_extended_curve_in": "HSE06, DD-r²SCAN and r²SCAN", "barrier_on_the_curves_eV": {"HSE06": 0.04, "r²SCAN": 0.01}, "Marcus's_barrier_eV": {"HSE06": 0.0, "DD-r²SCAN": 0.03, "HISS": 0.03, "r²SCAN": 0.04}, "emitted_light_eV": {"HSE06": 0.38, "DD-r²SCAN": 0.68, "HISS": 0.65}, "its_width_at_0_K_eV": {"DD-r²SCAN": 0.46, "HISS": 0.49}, "doubts_on_the_cross_section": "In HSE06, DD-r²SCAN and HISS the curves cross close to the minimum at which the coupling was taken, where a coupling that is linear in the move vanishes, so the cross-section may be off tenfold or more, mostly by being too small.", "direct_multiphonon_cross_section_at_300_K_cm²": {"HSE06": 2.3e-17, "DD-r²SCAN": 5.6e-18, "HISS": 8.7e-18}, "its_range_among_the_hybrids_in_decades": 0.6, "in_HSE06": {"coupling_eV_per_u½Å": 0.0086, "coupling_taken_at": "N_O–v_In(0)", "Sommerfeld_factor_at_300_K": 1.0, "coefficient_at_300_K_cm³_per_s": 1.9e-10, "cross_section_cm²": {"150 K": 1.8e-17, "450 K": 2.6e-17}, "its_activation_energy_near_300_K_eV": 0.01}}, "agreement_between_methods": {"the_level_lies": {"in the gap's upper half": "HSE06, DD-r²SCAN and HISS", "in the gap's lower half": "r²SCAN"}, "the_lower_barrier_on_the_curves_is": {"neither, within 0.05 eV or both too high": "HSE06 and r²SCAN", "the electron's": "DD-r²SCAN and HISS"}, "the_electron's_capture_is": {"not inverted": "HSE06, DD-r²SCAN, HISS and r²SCAN"}, "the_hole's_capture_is": {"inverted": "HSE06, DD-r²SCAN and HISS", "not inverted": "r²SCAN"}, "range_of_λ_among_the_hybrids_as_percent_of_its_mean": 13}, "atoms_in_HSE06": {"orbital_that_takes_the_carrier": "By Löwdin's projections at x = 0.43 and one k-point, which can make like atoms differ, it has 49% on N1 (mostly p) and 33% on O1 (mostly p), and 1% on the half of the atoms that is furthest from the defect.", "bonds_and_near_distances_that_change_most_Å_from_+1_to_0": ["Zn1–N1 2.750 → 2.136", "Ga2–O9 2.616 → 2.196", "In4–N1 2.871 → 2.453", "In3–N1 2.727 → 2.361", "Ga3–O10 2.449 → 2.202", "Zn2–O4 2.478 → 2.332"], "columns": "atom | place at x = 0, in Å from the defect's middle | move to x = 1, in Å | moments at x = 0 and 1, in μB | Bader charges likewise", "nearest_atoms": ["O1 | 0.05 -0.16 -0.14 | 0.58 0.05 0.08 | 0.34 0.84 | -0.47 -0.42", "N1 | 1.18 -0.09 -0.12 | 0.59 0.33 0.32 | 0.54 0.77 | 0.39 -0.28", "Ga1 | -1.22 0.22 2.57 | 0.01 -0.01 -0.02 | 0.00 0.01 | 1.95 1.94", "In1 | -2.99 -0.83 -0.97 | -0.01 0.00 0.05 | 0.00 0.00 | 1.94 1.94", "O2 | -2.70 -0.61 1.99 | 0.01 0.00 -0.05 | 0.00 0.00 | -1.33 -1.33", "In2 | -1.18 2.31 -1.14 | 0.02 -0.03 0.06 | 0.01 0.01 | 1.95 1.95", "O3 | 0.47 1.53 -2.13 | -0.01 0.01 0.00 | 0.02 0.01 | -1.29 -1.29", "O4 | 0.37 -0.73 2.43 | -0.01 -0.03 0.08 | 0.00 0.01 | -1.32 -1.32", "O5 | 2.21 -1.68 -2.01 | 0.05 -0.07 -0.06 | 0.00 0.01 | -1.28 -1.30", "O6 | -1.23 2.03 2.27 | 0.00 0.00 0.00 | 0.00 0.00 | -1.34 -1.34", "O7 | -1.36 -1.69 -1.85 | -0.03 0.00 0.02 | 0.00 0.00 | -1.26 -1.27", "In3 | 2.06 2.33 -1.03 | 0.01 -0.07 0.04 | 0.03 0.07 | 1.94 1.95", "O8 | -2.78 1.14 -1.81 | 0.01 -0.01 0.03 | 0.00 0.00 | -1.29 -1.29", "Zn1 | 2.07 0.24 2.46 | 0.01 0.01 -0.15 | 0.01 0.08 | 1.33 1.34", "In4 | 3.82 -0.79 -1.02 | -0.11 0.05 0.07 | 0.01 0.06 | 1.95 1.95", "O9 | 2.12 2.12 2.25 | 0.01 0.07 0.28 | 0.00 0.02 | -1.33 -1.33", "O10 | 3.76 -0.62 2.37 | 0.03 -0.01 0.15 | 0.00 0.01 | -1.33 -1.34", "Zn2 | 0.46 -0.73 4.91 | 0.01 0.00 -0.06 | 0.00 0.00 | 1.35 1.35", "Ga2 | 2.12 2.19 4.87 | 0.00 0.01 -0.14 | 0.00 0.00 | 1.97 1.98", "Ga3 | 3.80 -0.65 4.82 | 0.00 0.00 -0.10 | 0.00 0.00 | 1.98 1.99"]}, "curves_in_HSE06": {"columns": "x | Q in u½Å | the cell's energy in eV above its own minimum, of N_O–v_In(+1) | of N_O–v_In(0). Brackets mark a point that the curve leaves out, as one charge's electrons are changing their state there or before it, and a dash one that wasn't obtained.", "points": ["-1.57 | -8.57 | 2.575 | –", "-1.17 | -6.36 | 1.369 | –", "-0.76 | -4.16 | 0.584 | –", "-0.36 | -1.96 | 0.129 | (1.826)", "0.00 | 0.00 | 0.000 | (1.543)", "0.14 | 0.78 | 0.022 | 1.309", "0.29 | 1.56 | 0.090 | 0.991", "0.43 | 2.34 | 0.208 | 0.680", "0.57 | 3.12 | 0.379 | 0.408", "0.71 | 3.90 | 0.604 | 0.192", "0.86 | 4.68 | 0.885 | 0.051", "1.00 | 5.46 | 1.222 | 0.000", "1.24 | 6.77 | (1.876) | 0.163", "1.46 | 7.94 | – | 0.621", "1.67 | 9.11 | – | 1.415", "1.89 | 10.32 | – | 2.608"]}, "host_crystal": {"primitive_cell_Å": ["6.6346 0.0248 0.0275", "-1.6479 2.8543 0.0000", "1.6985 0.9806 8.6074"], "supercell_matrix": [[-2, -3, 1], [0, 3, -1], [-1, -3, -1]], "nearest_image_Å": 13.2, "means_over_directions_in_r²SCAN": {"optical_permittivity": 4.05, "static_permittivity": 11.9, "mean_longitudinal_optical_phonon_meV": 70}, "masses_of_one_band_and_valley_in_HSE06": {"electron": {"density_of_states": 0.25, "harmonic_mean": 0.25}, "hole": {"density_of_states": 2.1, "harmonic_mean": 1.7}}}, "notes_on_the_results": {"notes_with_values_in_HSE06_unless_they_name_another_method": ["This N_O–v_In(+1) lies 0.47 eV above the lowest that was found at that charge, and so is metastable. The level between the two charges' lowest states is at 2.33 eV from the valence band's edge.", "In HSE06, DD-r²SCAN, HISS and r²SCAN an atom moves by over 0.6 Å, so one straight vibration describes the change only roughly.", "In r²SCAN the relaxation energy of N_O–v_In(0) is from a calculated point that the curves leave out, where the carrier has partly spread. The extended curve passes above it, at 1.66 eV, since the spreading lowers that point and the extension can overshoot, so the electron's barrier is rough."]}, "run_times": ["HSE06 relaxation and search for lower electronic states in our DFT code, 4 runs (167 atoms): 28 to 41 s each on one H100.", "HSE06 in our DFT code: both charges' relaxations, the points of both curves, and the searches for lower electronic states (167 atoms): 423 s on one H100.", "HSE06 relaxation of the perfect supercell, and band edges in the primitive cell, in our DFT code (168 atoms): 20 s on one H200.", "HSE06 electron–phonon couplings with the band edges in our DFT code (167 atoms): 222 s on one H100.", "DD-r²SCAN in our DFT code: both charges' relaxations, the points of both curves, and the searches for lower electronic states (167 atoms): 454 s on one H100.", "DD-r²SCAN relaxation of the perfect supercell, and band edges in the primitive cell, in our DFT code (168 atoms): 27 s on one H200.", "HISS in our DFT code: both charges' relaxations, the points of both curves, and the searches for lower electronic states (167 atoms): 424 s on one H100.", "HISS relaxation of the perfect supercell, and band edges in the primitive cell, in our DFT code (168 atoms): 41 s on one H200.", "r²SCAN in our DFT code: both charges' relaxations, the points of both curves, and the searches for lower electronic states (167 atoms): 1,458 s on 32 vCPUs (Intel Xeon 6975P-C).", "r²SCAN relaxation of the perfect supercell, and band edges in the primitive cell, in our DFT code (168 atoms): 18 s on 32 vCPUs (AMD EPYC)."]}